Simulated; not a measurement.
{"formula": "Na2CuAlP2", "space_group": "Ibam", "property": "Bader charges", "method": {"name": "r²SCAN, with Bader's analysis of the density", "program": "our DFT code", "known_error": "In our tests on over 100 crystals, our DFT code's and VASP's mean charges of an element differed by 0.01 e in the median, and by about 0.3 e at most, in perchlorates, where our DFT code's match a calculation with all the electrons."}, "notes": ["A Bader charge is not an oxidation state: in a salt it's usually smaller, and in an alloy it also counts how the atoms share the space.", "Our own script averages the atoms' charges, and gives any maximum of the density on a bond between two like atoms of a non-metal or metalloid to those atoms.", "The remaining notes are on the crystal's structure and ground state.", "The gap in r²SCAN is typically 20 to 30% too narrow, by our tests."], "values": {"mean_charges_e": {"Na": 0.83, "Cu": 0.16, "Al": 2.17, "P": -1.99}, "mean_basin_volumes_Å3": {"Na": 9.6, "Cu": 14.2, "Al": 5.7, "P": 34.4}}, "structure": {"cell": {"a": 5.48, "b": 13.667, "c": 5.753}, "sites": [["Na", "8j", 0.2295, 0.1781, 0], ["Cu", "4a", 0, 0, 0.25], ["Al", "4b", 0.5, 0, 0.25], ["P", "8j", 0.2373, 0.3968, 0]], "relaxed_in": "r²SCAN", "starting_structure": "a calculated one from the Alexandria database"}, "ground_state": {"method": "r²SCAN", "program": "our DFT code", "energy_above_hull_meV_per_atom": 0, "magnetic_order": "none"}, "run_times": {"this_property": ["Our DFT code, r²SCAN single point with Bader charges (12 atoms, 200 k-points): 27 s on 4 vCPUs (Intel Xeon)."]}}